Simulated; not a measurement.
{"material": "amorphous SiO₂/largely crystalline HfO₂ with an oxide layer of 75% Lu and 25% Gd", "family": "dipole layers between amorphous silica and largely crystalline hafnia", "design": {"dopant": "Lu", "codopant": "Gd", "share": 25}, "added_cations_1e14_per_cm2": {"Gd": 1.81, "Lu": 5.44}, "method": "Learned potentials made this structure. NEP89 quenched the two films, and PET-MAD relaxed them, and then, with every mass set to 25 u, melted the middle of the stack at 5000 K, held it at 3200 K for 4.5 ps, cooled it to 1400 K in 9 ps and then to 100 K, and relaxed it. r²SCAN in VASP at 420 eV (PAW, Γ point, dipole correction) then relaxed it for up to 12 steps, towards 0.12 eV/Å. Atoms tagged 0 stayed where the potentials put them, and those tagged 2 moved as one body. A threshold shift is the vacuum step of a blank, which is the same stack with a layer of HfO₂, less this stack's. The learned potential is poor for open 4f shells, so it melted Y in place of Gd, and only the DFT relaxation tells the two apart. There Gd is trivalent, with its 4f electrons held in the core, so their levels are left out of the gap. Our DFT code has no PAW file of Eu, Gd or Yb with 4f in the core, so VASP calculated these cells. The undoped ones are our DFT code's.", "check_against_measurements": "This method missed its check: for six elements, differences between mean shifts were 0.32 V off, where 0.25 was allowed and predicting no change gives 0.44. That supports a large change's direction, and not its size. The other quantities are unchecked. Measured with Gd alone, in other stacks: about −0.35 V from a cap of unknown dose, though +0.11 V without the gate's silicon overlayer (Caraveo-Frescas et al., Applied Physics Letters, 2012). No measured shift was compared for Lu.", "limits": "There is no silicon channel, gate metal or fixed charge, and the layer was put at the interface by hand. The potentials have no explicit long-range electrostatics. PET-MAD's energies favour large dipoles more than r²SCAN's do, so it probably exaggerates differences between layers. The slab's free faces can set its gap. The melt's height is fixed by an assumed volume for each oxide, which the added thickness mostly repeats.", "note": "This is one small glass. Its step scatters from glass to glass by 0.6 to 1.2 V, depending on the layer, so only the mean of many is a prediction. A state's shares are of its weight inside VASP's PAW spheres, and another division would give other shares.", "zero_of_the_shifts": "The blank only adds HfO₂ to HfO₂, which should shift nothing, yet its vacuum step lies 0.26 ± 0.05 V from that of the stack with no layer, for an unknown cause. So the zero of these shifts is unsure by about that much, and those from the blank were mostly more negative than the measured ones.", "threshold_shift_of_all_cells_V": {"mean": -0.373, "standard_error": 0.072, "cells": 128, "mean_from_the_stack_with_no_layer": -0.108}, "r2SCAN": {"vacuum_step_hafnia_less_silica_eV": -1.485, "slab_gap_eV": 3.72, "highest_filled_state_shares": {"O": 0.97, "Si": 0.01, "Hf": 0.0, "Lu": 0.02, "Gd": 0.0}, "lowest_empty_state_shares": {"O": 0.19, "Si": 0.01, "Hf": 0.36, "Lu": 0.31, "Gd": 0.13}, "threshold_shift_V": 0.255, "largest_force_left_eV_per_angstrom": 0.215, "dopants": {"Gd": {"effective_coordination_number": 5.09, "oxygen_bond_angstrom": 2.306, "share_of_its_oxygens_on_Si": 0.0, "share_of_its_oxygens_on_Hf": 0.91}, "Lu": {"effective_coordination_number": 4.72, "oxygen_bond_angstrom": 2.151, "share_of_its_oxygens_on_Si": 0.42, "share_of_its_oxygens_on_Hf": 0.47}}, "Si_O_Si_bridges": 42, "oxygens_on_one_Si": 12, "O_O_bonds": 0}, "structure_from_the_learned_potentials": {"cell_angstrom": [10.5, 10.5, 29.0], "elements": "O Si O O Si Si O O O O O Si O Si O Si O O Si O O O O Si Si O Si O Si O Si O O O Si Si O O Si O O O Si O Si O Si Si Si O O O Si Si O O O Si O O O O O O O Si O O O O O O O O O Hf Hf O O O O O O O O Hf O O O O O O O Hf O O O O O O Hf Hf O O O O Hf O Hf Hf O O O Hf Hf O O O O Hf O O O Hf O Hf O O O Hf Hf Hf O Hf O Hf O Hf Hf Hf Hf O O Hf O Lu Gd O Lu O O Lu Lu Lu O O O O O O O Gd O Lu", "tags": "10000011001001100010110110111100101010111001000100110000111000100000101021221112222212211222121221111221111112211112122111212222222222111122111111111111111111111111", "positions_angstrom": [[8.344, 9.492, 9.563], [5.124, 1.172, 6.159], [5.323, 3.706, 8.497], [8.865, 1.651, 5.862], [7.66, 2.62, 6.381], [10.136, 1.412, 6.832], [1.106, 1.897, 15.672], [4.013, 0.427, 10.263], [8.237, 4.099, 6.129], [4.528, 6.225, 8.503], [10.469, 7.661, 12.703], [8.641, 9.618, 7.989], [7.549, 8.554, 5.138], [5.396, 0.702, 11.084], [1.118, 4.068, 12.616], [0.167, 6.698, 8.523], [8.772, 8.165, 7.287], [3.753, 8.69, 8.964], [2.974, 10.056, 9.355], [9.89, 0.076, 7.711], [10.226, 1.148, 10.199], [4.977, 1.489, 12.402], [0.75, 8.021, 7.727], [9.541, 7.06, 11.493], [10.472, 9.112, 13.437], [2.434, 0.303, 8.023], [7.233, 8.792, 10.512], [6.333, 9.882, 11.324], [10.07, 4.111, 12.007], [3.484, 4.46, 9.992], [5.025, 7.752, 8.548], [9.002, 6.321, 5.319], [6.242, 1.752, 10.184], [10.246, 2.674, 7.861], [0.753, 0.366, 11.174], [6.013, 2.256, 8.694], [1.761, 1.234, 12.142], [3.163, 4.462, 7.1], [0.189, 2.542, 9.461], [9.078, 3.274, 12.992], [10.246, 10.161, 12.244], [3.552, 1.296, 5.779], [1.809, 5.321, 6.798], [9.407, 9.347, 14.632], [9.44, 5.14, 6.347], [1.423, 5.681, 8.351], [2.34, 0.419, 6.413], [8.42, 3.283, 14.485], [8.935, 7.883, 5.679], [7.305, 10.165, 7.265], [1.68, 9.814, 10.328], [6.84, 3.573, 14.6], [4.047, 4.688, 8.492], [1.264, 8.144, 6.178], [5.156, 1.198, 7.797], [0.493, 4.634, 6.077], [4.196, 10.499, 14.745], [9.794, 5.745, 16.046], [1.765, 2.538, 9.641], [9.471, 5.82, 7.825], [0.996, 1.225, 6.008], [10.416, 8.448, 5.274], [9.353, 5.557, 11.992], [2.024, 6.709, 5.931], [6.22, 2.295, 5.669], [6.49, 9.203, 6.216], [7.465, 2.416, 7.985], [5.609, 8.139, 7.072], [10.265, 7.106, 10.036], [2.268, 9.375, 5.891], [10.03, 3.682, 10.438], [5.518, 10.246, 5.482], [4.331, 5.037, 23.812], [10.465, 5.003, 20.075], [6.815, 10.286, 22.045], [8.29, 3.286, 23.432], [9.529, 6.983, 19.427], [5.398, 3.222, 17.992], [8.114, 7.84, 11.493], [1.565, 3.283, 22.046], [4.333, 8.535, 23.809], [6.812, 3.287, 22.049], [9.538, 3.295, 21.844], [4.333, 1.536, 23.81], [3.245, 8.344, 16.35], [5.7, 5.037, 22.339], [4.29, 10.288, 21.852], [8.664, 6.82, 15.728], [2.888, 4.753, 19.796], [1.565, 6.783, 22.048], [1.891, 1.531, 23.859], [9.585, 1.538, 23.798], [9.444, 4.243, 15.433], [0.452, 5.033, 22.331], [7.762, 6.366, 18.904], [7.145, 8.537, 23.86], [1.89, 5.031, 23.861], [3.099, 1.748, 19.614], [5.402, 8.275, 20.267], [0.182, 1.519, 20.254], [4.827, 9.792, 16.49], [0.455, 8.532, 22.329], [4.287, 6.788, 21.854], [2.662, 3.99, 17.086], [4.915, 6.644, 18.109], [8.195, 8.745, 19.618], [8.604, 8.756, 16.319], [0.358, 3.028, 18.15], [6.738, 1.536, 18.235], [0.455, 1.532, 22.328], [7.146, 1.535, 23.859], [5.74, 10.102, 18.498], [9.959, 8.266, 17.697], [6.554, 7.92, 18.722], [4.436, 3.381, 19.806], [1.891, 8.534, 23.86], [3.052, 8.754, 19.731], [6.814, 6.786, 22.05], [1.568, 10.284, 22.043], [1.364, 4.884, 18.47], [6.588, 8.535, 16.67], [5.946, 1.046, 16.369], [9.584, 5.038, 23.805], [9.464, 2.973, 19.726], [9.585, 8.535, 23.8], [8.291, 6.784, 23.433], [4.285, 3.291, 21.854], [9.538, 6.787, 21.844], [7.143, 5.036, 23.862], [3.036, 3.282, 23.438], [8.291, 10.284, 23.43], [5.702, 1.535, 22.338], [9.541, 10.287, 21.844], [3.038, 10.282, 23.436], [0.256, 8.626, 20.134], [9.713, 1.709, 16.77], [5.591, 1.616, 20.139], [3.798, 6.736, 19.807], [3.037, 6.782, 23.438], [5.703, 8.536, 22.337], [4.153, 10.448, 19.74], [3.429, 2.702, 14.337], [10.092, 5.662, 17.654], [9.545, 10.273, 19.564], [5.357, 5.113, 20.284], [2.765, 3.107, 11.313], [1.707, 8.848, 18.029], [8.196, 1.334, 19.826], [2.141, 1.797, 17.712], [0.48, 0.331, 17.928], [3.33, 0.031, 17.693], [1.872, 4.028, 14.861], [5.402, 1.926, 14.419], [2.318, 0.793, 14.157], [0.786, 6.033, 15.393], [3.505, 5.553, 14.948], [8.355, 2.822, 17.871], [8.479, 0.163, 17.447], [1.466, 9.227, 14.094], [2.037, 6.737, 18.517], [8.714, 1.801, 15.087], [4.702, 4.975, 16.679], [6.214, 7.902, 9.636], [2.375, 7.328, 14.836]]}, "structure_after_r2SCAN": {"cell_angstrom": [10.5, 10.5, 29.0], "elements": "O Si O O Si Si O O O O O Si O Si O Si O O Si O O O O Si Si O Si O Si O Si O O O Si Si O O Si O O O Si O Si O Si Si Si O O O Si Si O O O Si O O O O O O O Si O O O O O O O O O Hf Hf O O O O O O O O Hf O O O O O O O Hf O O O O O O Hf Hf O O O O Hf O Hf Hf O O O Hf Hf O O O O Hf O O O Hf O Hf O O O Hf Hf Hf O Hf O Hf O Hf Hf Hf Hf O O Hf O Lu Gd O Lu O O Lu Lu Lu O O O O O O O Gd O Lu", "tags": "10000011001001100010110110111100101010111001000100110000111000100000101021221112222212211222121221111221111112211112122111212222222222111122111111111111111111111111", "positions_angstrom": [[8.315, 9.508, 9.563], [5.124, 1.172, 6.159], [5.323, 3.706, 8.497], [8.865, 1.651, 5.862], [7.66, 2.62, 6.381], [10.136, 1.412, 6.832], [0.747, 1.772, 15.342], [3.981, 0.418, 10.224], [8.237, 4.099, 6.129], [4.528, 6.225, 8.503], [10.46, 7.628, 12.674], [8.641, 9.618, 7.989], [7.549, 8.554, 5.138], [5.35, 0.724, 11.038], [0.855, 3.903, 12.524], [0.167, 6.698, 8.523], [8.772, 8.165, 7.287], [3.753, 8.69, 8.964], [2.949, 10.032, 9.334], [9.89, 0.076, 7.711], [10.172, 1.147, 10.154], [4.835, 1.643, 12.24], [0.75, 8.021, 7.727], [9.488, 7.05, 11.465], [10.257, 9.101, 13.374], [2.434, 0.303, 8.023], [7.203, 8.83, 10.524], [6.278, 9.906, 11.35], [9.826, 4.051, 11.891], [3.47, 4.418, 9.994], [5.025, 7.752, 8.548], [9.002, 6.321, 5.319], [6.276, 1.709, 10.156], [10.246, 2.674, 7.861], [0.696, 0.328, 11.087], [6.013, 2.256, 8.694], [1.714, 1.173, 12.054], [3.163, 4.462, 7.1], [0.124, 2.556, 9.448], [8.67, 3.273, 12.741], [10.186, 10.114, 12.141], [3.552, 1.296, 5.779], [1.809, 5.321, 6.798], [9.02, 9.339, 14.358], [9.44, 5.14, 6.347], [1.423, 5.681, 8.351], [2.34, 0.419, 6.413], [8.036, 3.262, 14.245], [8.935, 7.883, 5.679], [7.305, 10.165, 7.265], [1.638, 9.765, 10.273], [6.462, 3.614, 14.496], [4.047, 4.688, 8.492], [1.264, 8.144, 6.178], [5.156, 1.198, 7.797], [0.493, 4.634, 6.077], [4.022, 10.342, 14.342], [9.525, 5.648, 15.711], [1.691, 2.574, 9.692], [9.471, 5.82, 7.825], [0.996, 1.225, 6.008], [10.416, 8.448, 5.274], [9.25, 5.558, 11.945], [2.024, 6.709, 5.931], [6.22, 2.295, 5.669], [6.49, 9.203, 6.216], [7.465, 2.416, 7.985], [5.609, 8.139, 7.072], [10.243, 7.11, 10.03], [2.268, 9.375, 5.891], [9.839, 3.688, 10.314], [5.518, 10.246, 5.482], [3.941, 4.809, 23.365], [10.103, 4.781, 19.688], [6.426, 10.058, 21.598], [7.9, 3.058, 22.984], [9.149, 6.778, 19.04], [5.041, 2.958, 17.58], [8.092, 7.882, 11.508], [1.176, 3.055, 21.599], [3.943, 8.307, 23.362], [6.423, 3.059, 21.602], [9.148, 3.067, 21.397], [3.944, 1.308, 23.362], [3.036, 8.08, 15.83], [5.311, 4.809, 21.892], [3.901, 10.06, 21.405], [8.425, 6.721, 15.305], [2.517, 4.555, 19.454], [1.176, 6.555, 21.601], [1.501, 1.303, 23.412], [9.196, 1.31, 23.351], [9.14, 4.135, 15.157], [0.062, 4.805, 21.884], [7.406, 6.142, 18.477], [6.755, 8.309, 23.413], [1.5, 4.803, 23.414], [2.732, 1.515, 19.211], [5.007, 8.035, 19.844], [-0.19, 1.301, 19.814], [4.515, 9.55, 16.088], [0.065, 8.304, 21.882], [3.897, 6.56, 21.406], [2.335, 3.787, 16.796], [4.565, 6.407, 17.698], [7.811, 8.536, 19.172], [8.231, 8.604, 15.99], [-0.031, 2.865, 17.746], [6.386, 1.296, 17.892], [0.066, 1.304, 21.881], [6.756, 1.307, 23.412], [5.337, 9.858, 18.103], [9.587, 8.115, 17.331], [6.178, 7.672, 18.325], [4.058, 3.174, 19.371], [1.501, 8.306, 23.412], [2.684, 8.567, 19.21], [6.425, 6.558, 21.602], [1.178, 10.056, 21.596], [1.025, 4.69, 18.124], [6.248, 8.301, 16.296], [5.705, 0.771, 16.041], [9.194, 4.81, 23.358], [9.089, 2.758, 19.318], [9.196, 8.307, 23.353], [7.902, 6.556, 22.986], [3.896, 3.063, 21.407], [9.148, 6.559, 21.397], [6.754, 4.808, 23.415], [2.646, 3.054, 22.991], [7.902, 10.056, 22.982], [5.313, 1.307, 21.89], [9.151, 10.059, 21.397], [2.648, 10.054, 22.988], [-0.125, 8.406, 19.725], [9.342, 1.531, 16.382], [5.208, 1.4, 19.722], [3.43, 6.529, 19.368], [2.648, 6.554, 22.991], [5.314, 8.308, 21.89], [3.761, 10.232, 19.311], [3.215, 2.552, 14.299], [9.777, 5.548, 17.32], [9.192, 10.04, 19.138], [5.005, 4.865, 19.843], [2.749, 3.056, 11.32], [1.368, 8.616, 17.446], [7.838, 1.104, 19.435], [1.731, 1.601, 17.386], [0.116, 0.147, 17.507], [2.962, -0.129, 17.163], [1.564, 3.836, 14.679], [5.187, 1.808, 14.278], [2.126, 0.667, 14.032], [0.546, 5.88, 15.106], [3.152, 5.339, 14.536], [7.981, 2.606, 17.501], [8.126, -0.025, 17.074], [1.143, 9.211, 14.222], [1.71, 6.524, 18.112], [8.256, 1.732, 14.752], [4.483, 4.737, 16.2], [6.193, 7.921, 9.656], [2.084, 7.104, 14.321]]}, "run_times": ["melt and quench of 2 cells with the learned potential PET-MAD, 64 runs (164 atoms): 4,223 to 5,994 s each on 4 vCPUs (AMD EPYC).", "r²SCAN relaxation in VASP, 128 runs (164 atoms): 2,207 to 19,687 s each on 16 vCPUs (AMD EPYC, Intel Xeon).", "HSE06 single point in VASP, 4 runs (164 atoms): 1,446 to 2,193 s each on 16 vCPUs (AMD EPYC)."]}